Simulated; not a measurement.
{"formula": "Sr3Mn2IrO9", "space_group": "P-3m1", "property": "optical response and colour of a metal", "method": {"name": "r²SCAN+U (U = 1.7 eV on Mn)", "program": "dft", "known_error": "In our tests on 21 metals, its reflectance near 633 nm missed the measured one by 4 percentage points in the median, but by 19 to 28 in copper, TiN and AuAl₂, and in an earlier test by 38 in VN."}, "notes": ["The spectrum is that of independent particles, without local fields or spin–orbit coupling. The free electrons' damping isn't calculated, but taken as 0.1 eV. The transitions between bands are smeared by 0.1 eV, and their lifetimes, which would smooth peaks and dips, are left out.", "A reflectance is a flat surface's at normal incidence, and the colour is that of its mirror reflection in daylight. They and ε are means over polarisations. The film is free-standing and has that mean ε, and the sunlight is AM1.5G. The sphere is far smaller than the wavelength, and a value for a range is a mean over photon energy. The dip is the lowest clear local minimum from 390 to 750 nm, and its place is only rough.", "These are the figures of the magnetic order that is given, and can change much with that order. The plasma energy and colour can be far off if the moments are false.", "The lowest plasmon is taken as the first energy at which ε₁ rises through zero with an ε₂ under 2, or under 5 if that zero is sharp. The strongest peak of energy loss can lie far higher. Over 8 eV ε₁ often grazes zero, so the plasmon can be many eV wide, and another zero could have counted. Its energy hasn't been tested against measurement.", "The remaining notes are on the crystal's structure and ground state.", "The magnetic orders were compared without spin–orbit coupling, which is strong on Ir, and can change which is lowest.", "r²SCAN+U can choose the wrong magnetic order, or give one to a crystal that really has none."], "caution": "The crystal's structure or ground state is in some doubt; see the notes after the results.", "values": {"unscreened_plasma_energy_of_free_electrons_eV": 1.86, "least_unscreened_plasma_energy_over_polarisations_eV": 1.41, "polarisation_of_plasmon_and_onset": "across c", "lowest_plasmon_eV": 11.23, "interband_onset_eV": null, "reflectance_percent": {"450 nm": 28, "550 nm": 27, "633 nm": 35, "650 nm": 36}, "permittivity_at_633_nm": {"ε1": 2.3, "ε2": 8.6}, "dip_in_reflectance": {"wavelength_nm": 520, "reflectance_percent": 24}, "interband_ε2": {"0.5 eV": 7.4, "0.75 eV": 6.0, "1 eV": 4.7, "1.25 eV": 4.7, "1.5 eV": 7.4, "2 eV": 8.4, "3 eV": 3.6, "5 eV": 2.6}, "colour_CIELAB": {"L*": 61, "a*": 9, "b*": 4, "C*": 10}, "sunlight_absorbed_by_an_opaque_piece_percent": 69, "daylight_through_a_10_nm_film_percent": 56, "width_of_hyperbolic_range_eV": 0.0, "absorption_of_a_small_sphere_in_water_um2_per_um3": {"400 to 700 nm": 25, "700 to 1350 nm": 7.3}, "mean_interband_ε2_from_800_to_2500_nm": 5.7}, "structure": {"cell": {"a": 5.53, "c": 6.795}, "sites": [["Sr", "1a", 0, 0, 0], ["Sr", "2d", "1/3", "2/3", 0.3253], ["Mn", "2d", "1/3", "2/3", 0.8424], ["Ir", "1b", 0, 0, 0.5], ["O", "3e", 0.5, 0, 0], ["O", "6i", 0.165, 0.835, 0.6631]], "relaxed_in": "r²SCAN+U (U = 1.7 eV on Mn)", "starting_structure": "a calculated one from the Alexandria database"}, "ground_state": {"method": "r²SCAN+U", "program": "dft", "energy_above_hull_meV_per_atom": 27, "magnetic_order": "ferrimagnetic", "kind_of_order_is_decided_in_this_method": false}, "notes_on_the_results": {"notes": ["The free electrons' plasma energy is 1.86 eV (2.0 across c and 1.4 along c). The plasmon is given for light polarised across c, where the crystal conducts best. That polarisation's ε₁ first rises through zero at 0.86 eV, but with an ε₂ of 6.2 that is too damped to count as a plasmon. The lowest zero that is sharp, or has little loss, is the plasmon at 11.23 eV.", "Up to 8 eV, the mean ε₂ of the transitions between bands has local peaks of 10 at 1.7 eV, 3.9 at 4.2 eV, 4.2 at 5.6 eV and 4.4 at 7.6 eV. For light polarised across c, the ε₂ of the transitions between bands is already over 1 at 0.3 eV, the lowest energy that is looked at, so no onset is given. A clear window, in which it stays under 1 just above the plasmon, is looked for only where the plasmon lies under 5 eV.", "At 633 nm, depending on the polarisation, it reflects 33% across c and 39% along c, a contrast of 6 points.", "Between 0.5 and 5 eV, a small sphere of it in water absorbs with its most prominent peak at 3.28 eV, where its cross-section for each volume is 38 μm² per μm³ and ε is 0.17 + 3.5i for the polarisation that absorbs most. The sphere's plasmon needs ε₁ near −3.5 and a small ε₂.", "From 0.53 eV to 0.86 eV, ε₁ is negative for one polarisation and positive for another, and that is the widest of several such stretches. But to count as hyperbolic it has to be larger in size than ε₂ in both, and no such range is 0.05 eV wide. Within that stretch it comes nearest at 0.64 eV, where ε is −5.9 + 9.9i across c and 3.3 + 5.5i along c.", "The remaining notes are on the crystal's structure and ground state.", "The Mn and Ir ions lie on a symmetry axis and, by a rough count from the net moment, may have their d level partly filled, and only parallel spins, which gained nothing by it, were started from a Jahn–Teller distortion that alternates from ion to ion. So r²SCAN+U could have missed a gap that needs such a distortion, or an order of the orbitals or charges.", "The crystal comes out as a metal with its U, which suits insulators: a U favours moments, and an order of charges or orbitals that would open a gap can be missed."]}, "run_times": {"this_property": ["r²SCAN+U single point with independent-particle optics (15 atoms, 486 k-points, 157 bands, k·p interpolation between the k-points, spin-polarised): 70 s on 16 vCPUs (AMD EPYC)."]}}